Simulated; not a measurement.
{"formula": "LiBaB9O15", "space_group": "R3c", "property": "relaxed structure and formation energy", "method": {"name": "r²SCAN", "program": "dft", "known_error": "On oxides and halides in our tests, it missed measured formation enthalpies by 0.07 eV per atom and volumes by 1% on average. Its competing phases and elements may have used any of our builds. Put on one zero, their energies agreed within 0.13 meV per atom in nine of ten, but about one magnetic run in fifty ended in another state."}, "notes": ["A learned potential took the relaxation's first steps, and DFT finished it. No distortion of lower symmetry was looked for, except any that an order of spins or orbitals brings, so the crystal may be unstable against one.", "The hull is built from a list of measured and predicted phases of these elements, in the same method. Most of those were relaxed by a learned potential and then loosely by DFT, which in a few left the potential's cell as it was.", "A label such as B1 counts that element's sites, in the structure's order.", "The formation energy is relative to bcc Li, bcc Ba, α-rhombohedral B and O₂ molecules.", "The gap in r²SCAN is typically 20 to 30% too narrow, by our tests."], "structure": {"cell": {"a": 11.001, "c": 17.074}, "sites": [["Li", "6a", 0, 0, -0.0001], ["Ba", "6a", 0, 0, 0.2389], ["B", "18b", -0.0014, 0.43, 0.4831], ["B", "18b", 0.0656, 0.2684, 0.4222], ["B", "18b", 0.1296, 0.3984, 0.2111], ["O", "18b", 0.0168, 0.2682, 0.2053], ["O", "18b", 0.079, 0.3972, 0.4273], ["O", "18b", 0.1048, 0.5513, 0.0267], ["O", "18b", 0.1603, 0.4958, 0.1506], ["O", "18b", 0.2184, 0.4405, 0.2729]], "relaxed_in": "r²SCAN", "before_relaxation": {"source": "a measured one from the Crystallography Open Database", "space_group": "R3c", "cell": {"a": 10.973, "c": 17.049}, "sites": [["Li", "6a", 0, 0, 0], ["Ba", "6a", 0, 0, 0.2346], ["B", "18b", 0.0059, 0.4334, 0.4855], ["B", "18b", 0.0654, 0.2677, 0.4219], ["B", "18b", 0.1293, 0.3984, 0.2112], ["O", "18b", 0.019, 0.2686, 0.2044], ["O", "18b", 0.0774, 0.3976, 0.4261], ["O", "18b", 0.1067, 0.5501, 0.0284], ["O", "18b", 0.1619, 0.4949, 0.1505], ["O", "18b", 0.2194, 0.4402, 0.2751]]}}, "values": {"formation_energy_eV_per_atom": -2.704, "energy_above_hull_meV_per_atom": 0, "cohesive_energy_eV_per_atom": 6.63, "band_gap_eV": 6.24, "gap_is_direct": true, "least_direct_gap_eV": 6.24, "density_g_per_cm3": 2.68, "volume_Å3_per_atom": 11.47, "magnetic_order": "none", "dimensions_of_bonding": 3, "is_polar": true, "nearest_neighbours_Å": {"B–O": 1.35, "Li–O": 1.91, "Ba–O": 2.91}, "neighbours": {"Li": "3 O at 1.91 Å [LiO₃, with angles of 118°]", "Ba": "12 O at 2.91 to 3.13 Å", "B1": "4 O (2 at 1.46 and 2 at 1.48 Å)", "B2 and B3": "3 O at 1.35 to 1.40 Å", "O1, O2, O3 and O5": "2 B at 1.35 to 1.48 Å (119 to 123° apart) and 1 Ba at 2.91 to 3.13 Å", "O4": "2 B at 1.40 Å (120° apart) and 1 Li at 1.91 Å"}, "lowest_mixture_of_other_formulas": [{"formula": "BaB8O13", "space_group": "P4_122", "share_of_atoms": 0.47, "formation_energy_eV_per_atom": -2.699}, {"formula": "Li3B7O12", "space_group": "P-1", "share_of_atoms": 0.282, "formation_energy_eV_per_atom": -2.594, "structure_is_from": "the Materials Project"}, {"formula": "Ba2B10O17", "space_group": "P-1", "share_of_atoms": 0.248, "formation_energy_eV_per_atom": -2.769, "structure_is_from": "the Materials Project"}], "energy_above_that_mixture_meV_per_atom": -17}, "measured": ["Measured at 290 K: a = 10.973 Å and c = 17.049 Å (Reshak et al., The Journal of Physical Chemistry B, 2013; COD 1516019). The relaxed volume is 0.7% larger. In the measured cell, the relaxed fractional coordinates put every atom within 0.08 Å of its measured place.", "Measured: volume 11.54 Å³/atom (diffraction).", "Measured: volume 11.40 Å³/atom (290 K, diffraction)."], "notes_on_the_results": {"notes": ["Through its 3 O, Li shares corners with 6 B. Through its 12 O, Ba shares edges with 6 B, and corners with 12 B. Through its 4 O, B1 shares edges with 2 Ba, and corners with 4 B (B–O–B 119 to 123°). Through their 3 O, B2 and B3 each share corners with 1 Li, 2 Ba and 3 B (B–O–B 119 to 123°).", "Another structure of this formula, one from the Materials Project in space group R-3c, is level with the crystal, and has nearly the same volume.", "The relaxed crystal is itself among the listed phases, one from the Materials Project, and the Materials Project or the COD lists a sample in its space group.", "No moments survive from a start with parallel spins.", "The band gap is direct, at Γ."]}, "run_times": {"relaxation_and_ground_state": ["The learned potential PET-MAD, first guess at the structure, which DFT may not use (52 atoms): 15 s on 4 vCPUs (Intel Xeon).", "r²SCAN single point, 2 runs (52 atoms): 17 s (80 k-points) and 25 s (3×3×3 k-mesh, spin-polarised) on 16 vCPUs (AMD EPYC).", "r²SCAN relaxation (52 atoms, 3×3×3 k-mesh, 5 steps): 18 s on 16 vCPUs (AMD EPYC).", "r²SCAN single point with band energies, 2 runs (52 atoms, 3×3×3 k-mesh): 18 s (bands at 3 k-points) and 33 s (bands at 27 k-points) on 16 vCPUs (AMD EPYC).", "Together these used 31 vCPU-minutes."]}}